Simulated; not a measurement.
{"series": "A free film of monoclinic (P2₁/c) ZrO2 with (100) faces, 6 layers of cations thick, at its crystal's own lattice, with n × (H2O taken up) on each face of the cell", "what_changes": "the number n", "about": "These values are gathered from the members' own records, and the series may have further members that aren't given here. A pair of members is compared in the methods that have both. The methods disagree on it if two put it in opposite orders, each by more than any stated margin, and it's otherwise too close to tell if one is within that margin. Signs are counted likewise. A percentage is null where the mean size is within the margin. Agreement between methods doesn't show that they're right.", "quantities": [{"quantity": "the mean surface energy of its two faces, against free H2O at 0 K, in J/m²", "methods_and_checks": ["Single points, in VASP unless another code is named, on r²SCAN+rVV10 structures that the learned potential PET-MAD searched, at 0 K with static nuclei. One-shot HSE06 is HSE06's energy and levels on r²SCAN+rVV10's orbitals, without self-consistency. r²SCAN+rVV10's adsorption energies of water, with no vibrations, against 10 heats measured on oxides' powders: 39% off on average (our mark is 25%), and 10 are too large in size; the changes between them are 59% off (mark 50%), and 26 of 33 go the right way. This missed our marks. r²SCAN+rVV10's adsorption energies of water and ammonia, with no vibrations, against 6 from thermal desorption off single faces of TiO2 and MgO: 24% off on average (our mark is 25%), and 5 are too large in size; the changes between them are 40% off (mark 50%), and 6 of 6 go the right way. This met our marks. r²SCAN+rVV10's surface energies with water, against 7 measured on powders: 62% off on average (our mark is 25%), and 0 are too large in size; the changes between them are 92% off (mark 50%), and 13 of 17 go the right way. This missed our marks. A search with twice the effort, from another seed, found a lower form, by over 0.02 J/m², in 3 of 34 films with an ending or moved ions that keep their phase. The largest gain was 0.09 J/m², or 8% of their mean surface energy. The records give the forms so found, but a film with no such start may have missed as much."], "members": [{"member": "n = 1", "r²SCAN+rVV10": 0.866, "r²SCAN": 0.725, "PBEsol": 0.637, "LDA": 0.634, "one-shot HSE06": 0.704, "HSE06": 0.701}, {"member": "n = 2", "note": "It lies on another cut of the crystal than the one that breaks the fewest bonds, on which it ended higher or left its phase. Like films may lie on either cut, and a difference between them can be mainly due to that. The bare film that its change counts from lies on another cut of the crystal, so that change includes rearranging the film from one cut to the other.", "r²SCAN+rVV10": -0.133, "r²SCAN": -0.174, "PBEsol": -0.154, "LDA": -0.448, "one-shot HSE06": -0.065, "HSE06": -0.069}, {"member": "n = 3", "note": "It lies on another cut of the crystal than the one that breaks the fewest bonds, on which it ended higher or left its phase. Like films may lie on either cut, and a difference between them can be mainly due to that. The bare film that its change counts from lies on another cut of the crystal, so that change includes rearranging the film from one cut to the other. Some of its molecules are on no cation, and its levels depend on how those are turned, so they aren't compared.", "r²SCAN+rVV10": -0.503, "r²SCAN": -0.486, "PBEsol": -0.508, "LDA": -0.953, "one-shot HSE06": -0.311, "HSE06": -0.32}, {"member": "n = 4", "note": "It lies on another cut of the crystal than the one that breaks the fewest bonds, on which it ended higher or left its phase. Like films may lie on either cut, and a difference between them can be mainly due to that. The bare film that its change counts from lies on another cut of the crystal, so that change includes rearranging the film from one cut to the other. Some of its molecules are on no cation, and its levels depend on how those are turned, so they aren't compared.", "r²SCAN+rVV10": -1.03, "r²SCAN": -0.941, "PBEsol": -1.019, "LDA": -1.674, "one-shot HSE06": -0.681, "HSE06": -0.694}], "agreement": {"margin": 0.02, "all methods": {"on_each_member's_sign": {"agree": 4, "disagree": 0}, "on_each_pair's_order": {"agree": 6, "disagree": 0}}, "r²SCAN against r²SCAN+rVV10": {"on_each_member's_sign": {"agree": 4, "disagree": 0}, "on_each_pair's_order": {"agree": 6, "disagree": 0}, "mean_difference": -0.019, "mean_absolute_difference_as_percent_of_the_mean_size": 11.4, "mean_absolute_difference_in_changes_between_members_as_percent_of_their_mean_size": 12.3}, "PBEsol against r²SCAN+rVV10": {"on_each_member's_sign": {"agree": 4, "disagree": 0}, "on_each_pair's_order": {"agree": 6, "disagree": 0}, "mean_difference": -0.061, "mean_absolute_difference_as_percent_of_the_mean_size": 10.5, "mean_absolute_difference_in_changes_between_members_as_percent_of_their_mean_size": 12.1}, "LDA against r²SCAN+rVV10": {"on_each_member's_sign": {"agree": 4, "disagree": 0}, "on_each_pair's_order": {"agree": 6, "disagree": 0}, "mean_difference": -0.41, "mean_absolute_difference_as_percent_of_the_mean_size": 64.8, "mean_absolute_difference_in_changes_between_members_as_percent_of_their_mean_size": 22.6}, "one-shot HSE06 against r²SCAN+rVV10": {"on_each_member's_sign": {"agree": 4, "disagree": 0}, "on_each_pair's_order": {"agree": 6, "disagree": 0}, "mean_difference": 0.112, "mean_absolute_difference_as_percent_of_the_mean_size": 30.5, "mean_absolute_difference_in_changes_between_members_as_percent_of_their_mean_size": 27.4}, "HSE06 against r²SCAN+rVV10": {"on_each_member's_sign": {"agree": 4, "disagree": 0}, "on_each_pair's_order": {"agree": 6, "disagree": 0}, "mean_difference": 0.105, "mean_absolute_difference_as_percent_of_the_mean_size": 29.5, "mean_absolute_difference_in_changes_between_members_as_percent_of_their_mean_size": 26.8}}}, {"quantity": "the film's energy over the compound's usual crystal, against free H2O at 0 K, in meV per cation", "methods_and_checks": ["Single points, in VASP unless another code is named, on r²SCAN+rVV10 structures that the learned potential PET-MAD searched, at 0 K with static nuclei. One-shot HSE06 is HSE06's energy and levels on r²SCAN+rVV10's orbitals, without self-consistency. r²SCAN+rVV10's adsorption energies of water, with no vibrations, against 10 heats measured on oxides' powders: 39% off on average (our mark is 25%), and 10 are too large in size; the changes between them are 59% off (mark 50%), and 26 of 33 go the right way. This missed our marks. r²SCAN+rVV10's adsorption energies of water and ammonia, with no vibrations, against 6 from thermal desorption off single faces of TiO2 and MgO: 24% off on average (our mark is 25%), and 5 are too large in size; the changes between them are 40% off (mark 50%), and 6 of 6 go the right way. This met our marks. r²SCAN+rVV10's surface energies with water, against 7 measured on powders: 62% off on average (our mark is 25%), and 0 are too large in size; the changes between them are 92% off (mark 50%), and 13 of 17 go the right way. This missed our marks. A search with twice the effort, from another seed, found a lower form, by over 0.02 J/m², in 3 of 34 films with an ending or moved ions that keep their phase. The largest gain was 0.09 J/m², or 8% of their mean surface energy. The records give the forms so found, but a film with no such start may have missed as much."], "members": [{"member": "n = 1", "r²SCAN+rVV10": 249.3, "r²SCAN": 208.8, "PBEsol": 183.4, "LDA": 182.7, "one-shot HSE06": 202.9, "HSE06": 201.9}, {"member": "n = 2", "note": "It lies on another cut of the crystal than the one that breaks the fewest bonds, on which it ended higher or left its phase. Like films may lie on either cut, and a difference between them can be mainly due to that. The bare film that its change counts from lies on another cut of the crystal, so that change includes rearranging the film from one cut to the other.", "r²SCAN+rVV10": -38.4, "r²SCAN": -50.2, "PBEsol": -44.4, "LDA": -129.1, "one-shot HSE06": -18.6, "HSE06": -19.8}, {"member": "n = 3", "note": "It lies on another cut of the crystal than the one that breaks the fewest bonds, on which it ended higher or left its phase. Like films may lie on either cut, and a difference between them can be mainly due to that. The bare film that its change counts from lies on another cut of the crystal, so that change includes rearranging the film from one cut to the other. Some of its molecules are on no cation, and its levels depend on how those are turned, so they aren't compared.", "r²SCAN+rVV10": -145.0, "r²SCAN": -140.1, "PBEsol": -146.5, "LDA": -274.6, "one-shot HSE06": -89.7, "HSE06": -92.1}, {"member": "n = 4", "note": "It lies on another cut of the crystal than the one that breaks the fewest bonds, on which it ended higher or left its phase. Like films may lie on either cut, and a difference between them can be mainly due to that. The bare film that its change counts from lies on another cut of the crystal, so that change includes rearranging the film from one cut to the other. Some of its molecules are on no cation, and its levels depend on how those are turned, so they aren't compared.", "r²SCAN+rVV10": -296.6, "r²SCAN": -271.1, "PBEsol": -293.7, "LDA": -482.3, "one-shot HSE06": -196.1, "HSE06": -200.0}], "agreement": {"margin": 3.0, "all methods": {"on_each_member's_sign": {"agree": 4, "disagree": 0}, "on_each_pair's_order": {"agree": 6, "disagree": 0}}, "r²SCAN against r²SCAN+rVV10": {"on_each_member's_sign": {"agree": 4, "disagree": 0}, "on_each_pair's_order": {"agree": 6, "disagree": 0}, "mean_difference": -5.47, "mean_absolute_difference_as_percent_of_the_mean_size": 11.3, "mean_absolute_difference_in_changes_between_members_as_percent_of_their_mean_size": 12.3}, "PBEsol against r²SCAN+rVV10": {"on_each_member's_sign": {"agree": 4, "disagree": 0}, "on_each_pair's_order": {"agree": 6, "disagree": 0}, "mean_difference": -17.6, "mean_absolute_difference_as_percent_of_the_mean_size": 10.5, "mean_absolute_difference_in_changes_between_members_as_percent_of_their_mean_size": 12.1}, "LDA against r²SCAN+rVV10": {"on_each_member's_sign": {"agree": 4, "disagree": 0}, "on_each_pair's_order": {"agree": 6, "disagree": 0}, "mean_difference": -118.0, "mean_absolute_difference_as_percent_of_the_mean_size": 64.8, "mean_absolute_difference_in_changes_between_members_as_percent_of_their_mean_size": 22.7}, "one-shot HSE06 against r²SCAN+rVV10": {"on_each_member's_sign": {"agree": 4, "disagree": 0}, "on_each_pair's_order": {"agree": 6, "disagree": 0}, "mean_difference": 32.3, "mean_absolute_difference_as_percent_of_the_mean_size": 30.4, "mean_absolute_difference_in_changes_between_members_as_percent_of_their_mean_size": 27.3}, "HSE06 against r²SCAN+rVV10": {"on_each_member's_sign": {"agree": 4, "disagree": 0}, "on_each_pair's_order": {"agree": 6, "disagree": 0}, "mean_difference": 30.2, "mean_absolute_difference_as_percent_of_the_mean_size": 29.5, "mean_absolute_difference_in_changes_between_members_as_percent_of_their_mean_size": 26.7}}}, {"quantity": "the film's gap, in eV", "methods_and_checks": ["Single points, in VASP unless another code is named, on r²SCAN+rVV10 structures that the learned potential PET-MAD searched, at 0 K with static nuclei. One-shot HSE06 is HSE06's energy and levels on r²SCAN+rVV10's orbitals, without self-consistency. The crystals' ionisation energies in HSE06, one-shot or self-consistent, against 9 from photoemission on oxides and GaN: 7% off on average (our mark is 10%), and 3 are too large in size; the changes between them are 71% off (mark 50%), and 24 of 27 go the right way. This missed our marks. A search with twice the effort, from another seed, found a lower form, by over 0.02 J/m², in 3 of 34 films with an ending or moved ions that keep their phase. The largest gain was 0.09 J/m², or 8% of their mean surface energy. The records give the forms so found, but a film with no such start may have missed as much. With hydrogen on the faces, the levels depend on which of several nearly tied arrangements is lowest. In 33 of our first 94 watered films with several forms, those within 0.1 eV of each other differed by over 0.5 eV in the vacuum's step, and by up to 1.9 eV, or 30% of an ionisation energy. One-shot gaps are wider than self-consistent ones by 10% in TiO2, 32% in CeO2, and within 5% of them in our other compounds that had both."], "members": [{"member": "n = 1", "r²SCAN+rVV10": 4.27, "one-shot HSE06": 5.45, "HSE06": 5.36}, {"member": "n = 2", "note": "It lies on another cut of the crystal than the one that breaks the fewest bonds, on which it ended higher or left its phase. Like films may lie on either cut, and a difference between them can be mainly due to that. The bare film that its change counts from lies on another cut of the crystal, so that change includes rearranging the film from one cut to the other.", "r²SCAN+rVV10": 4.16, "one-shot HSE06": 5.35, "HSE06": 5.25}, {"member": "n = 3", "note": "It lies on another cut of the crystal than the one that breaks the fewest bonds, on which it ended higher or left its phase. Like films may lie on either cut, and a difference between them can be mainly due to that. The bare film that its change counts from lies on another cut of the crystal, so that change includes rearranging the film from one cut to the other. Some of its molecules are on no cation, and its levels depend on how those are turned, so they aren't compared."}, {"member": "n = 4", "note": "It lies on another cut of the crystal than the one that breaks the fewest bonds, on which it ended higher or left its phase. Like films may lie on either cut, and a difference between them can be mainly due to that. The bare film that its change counts from lies on another cut of the crystal, so that change includes rearranging the film from one cut to the other. Some of its molecules are on no cation, and its levels depend on how those are turned, so they aren't compared."}], "agreement": {"margin": 0.05, "all methods": {"on_each_member's_sign": {"agree": 2, "disagree": 0}, "on_each_pair's_order": {"agree": 1, "disagree": 0}}, "one-shot HSE06 against r²SCAN+rVV10": {"on_each_member's_sign": {"agree": 2, "disagree": 0}, "on_each_pair's_order": {"agree": 1, "disagree": 0}, "mean_difference": 1.19, "mean_absolute_difference_as_percent_of_the_mean_size": 28.1, "mean_absolute_difference_in_changes_between_members_as_percent_of_their_mean_size": 9.1}, "HSE06 against r²SCAN+rVV10": {"on_each_member's_sign": {"agree": 2, "disagree": 0}, "on_each_pair's_order": {"agree": 1, "disagree": 0}, "mean_difference": 1.09, "mean_absolute_difference_as_percent_of_the_mean_size": 25.9, "mean_absolute_difference_in_changes_between_members_as_percent_of_their_mean_size": 0.0}}}, {"quantity": "the crystal's ionisation energy through the film's faces, as their mean, in eV", "methods_and_checks": ["Single points, in VASP unless another code is named, on r²SCAN+rVV10 structures that the learned potential PET-MAD searched, at 0 K with static nuclei. One-shot HSE06 is HSE06's energy and levels on r²SCAN+rVV10's orbitals, without self-consistency. The crystals' ionisation energies in HSE06, one-shot or self-consistent, against 9 from photoemission on oxides and GaN: 7% off on average (our mark is 10%), and 3 are too large in size; the changes between them are 71% off (mark 50%), and 24 of 27 go the right way. This missed our marks. A search with twice the effort, from another seed, found a lower form, by over 0.02 J/m², in 3 of 34 films with an ending or moved ions that keep their phase. The largest gain was 0.09 J/m², or 8% of their mean surface energy. The records give the forms so found, but a film with no such start may have missed as much. With hydrogen on the faces, the levels depend on which of several nearly tied arrangements is lowest. In 33 of our first 94 watered films with several forms, those within 0.1 eV of each other differed by over 0.5 eV in the vacuum's step, and by up to 1.9 eV, or 30% of an ionisation energy. One-shot gaps are wider than self-consistent ones by 10% in TiO2, 32% in CeO2, and within 5% of them in our other compounds that had both."], "members": [{"member": "n = 1", "r²SCAN+rVV10": 6.91, "one-shot HSE06": 7.65, "HSE06": 7.69}, {"member": "n = 2", "note": "It lies on another cut of the crystal than the one that breaks the fewest bonds, on which it ended higher or left its phase. Like films may lie on either cut, and a difference between them can be mainly due to that. The bare film that its change counts from lies on another cut of the crystal, so that change includes rearranging the film from one cut to the other.", "r²SCAN+rVV10": 5.34, "one-shot HSE06": 6.08, "HSE06": 6.02}, {"member": "n = 3", "note": "It lies on another cut of the crystal than the one that breaks the fewest bonds, on which it ended higher or left its phase. Like films may lie on either cut, and a difference between them can be mainly due to that. The bare film that its change counts from lies on another cut of the crystal, so that change includes rearranging the film from one cut to the other. Some of its molecules are on no cation, and its levels depend on how those are turned, so they aren't compared."}, {"member": "n = 4", "note": "It lies on another cut of the crystal than the one that breaks the fewest bonds, on which it ended higher or left its phase. Like films may lie on either cut, and a difference between them can be mainly due to that. The bare film that its change counts from lies on another cut of the crystal, so that change includes rearranging the film from one cut to the other. Some of its molecules are on no cation, and its levels depend on how those are turned, so they aren't compared."}], "agreement": {"margin": 0.05, "all methods": {"on_each_member's_sign": {"agree": 2, "disagree": 0}, "on_each_pair's_order": {"agree": 1, "disagree": 0}}, "one-shot HSE06 against r²SCAN+rVV10": {"on_each_member's_sign": {"agree": 2, "disagree": 0}, "on_each_pair's_order": {"agree": 1, "disagree": 0}, "mean_difference": 0.74, "mean_absolute_difference_as_percent_of_the_mean_size": 12.1, "mean_absolute_difference_in_changes_between_members_as_percent_of_their_mean_size": 0.0}, "HSE06 against r²SCAN+rVV10": {"on_each_member's_sign": {"agree": 2, "disagree": 0}, "on_each_pair's_order": {"agree": 1, "disagree": 0}, "mean_difference": 0.73, "mean_absolute_difference_as_percent_of_the_mean_size": 11.9, "mean_absolute_difference_in_changes_between_members_as_percent_of_their_mean_size": 6.4}}}, {"quantity": "the energy of the change from the bare film, against free H2O at 0 K, in eV for each (H2O taken up)", "methods_and_checks": ["Single points, in VASP unless another code is named, on r²SCAN+rVV10 structures that the learned potential PET-MAD searched, at 0 K with static nuclei. One-shot HSE06 is HSE06's energy and levels on r²SCAN+rVV10's orbitals, without self-consistency. r²SCAN+rVV10's adsorption energies of water, with no vibrations, against 10 heats measured on oxides' powders: 39% off on average (our mark is 25%), and 10 are too large in size; the changes between them are 59% off (mark 50%), and 26 of 33 go the right way. This missed our marks. r²SCAN+rVV10's adsorption energies of water and ammonia, with no vibrations, against 6 from thermal desorption off single faces of TiO2 and MgO: 24% off on average (our mark is 25%), and 5 are too large in size; the changes between them are 40% off (mark 50%), and 6 of 6 go the right way. This met our marks. r²SCAN+rVV10's surface energies with water, against 7 measured on powders: 62% off on average (our mark is 25%), and 0 are too large in size; the changes between them are 92% off (mark 50%), and 13 of 17 go the right way. This missed our marks. A search with twice the effort, from another seed, found a lower form, by over 0.02 J/m², in 3 of 34 films with an ending or moved ions that keep their phase. The largest gain was 0.09 J/m², or 8% of their mean surface energy. The records give the forms so found, but a film with no such start may have missed as much."], "members": [{"member": "n = 1", "r²SCAN+rVV10": -1.876, "r²SCAN": -1.739, "PBEsol": -1.66, "LDA": -2.046, "one-shot HSE06": -1.594, "HSE06": -1.597}, {"member": "n = 2", "note": "It lies on another cut of the crystal than the one that breaks the fewest bonds, on which it ended higher or left its phase. Like films may lie on either cut, and a difference between them can be mainly due to that. The bare film that its change counts from lies on another cut of the crystal, so that change includes rearranging the film from one cut to the other.", "r²SCAN+rVV10": -1.801, "r²SCAN": -1.647, "PBEsol": -1.513, "LDA": -1.959, "one-shot HSE06": -1.461, "HSE06": -1.463}, {"member": "n = 3", "note": "It lies on another cut of the crystal than the one that breaks the fewest bonds, on which it ended higher or left its phase. Like films may lie on either cut, and a difference between them can be mainly due to that. The bare film that its change counts from lies on another cut of the crystal, so that change includes rearranging the film from one cut to the other. Some of its molecules are on no cation, and its levels depend on how those are turned, so they aren't compared.", "r²SCAN+rVV10": -1.414, "r²SCAN": -1.277, "PBEsol": -1.213, "LDA": -1.597, "one-shot HSE06": -1.116, "HSE06": -1.12}, {"member": "n = 4", "note": "It lies on another cut of the crystal than the one that breaks the fewest bonds, on which it ended higher or left its phase. Like films may lie on either cut, and a difference between them can be mainly due to that. The bare film that its change counts from lies on another cut of the crystal, so that change includes rearranging the film from one cut to the other. Some of its molecules are on no cation, and its levels depend on how those are turned, so they aren't compared.", "r²SCAN+rVV10": -1.288, "r²SCAN": -1.155, "PBEsol": -1.131, "LDA": -1.509, "one-shot HSE06": -0.997, "HSE06": -1.002}], "agreement": {"margin": 0.03, "all methods": {"on_each_member's_sign": {"agree": 4, "disagree": 0}, "on_each_pair's_order": {"agree": 6, "disagree": 0}}, "r²SCAN against r²SCAN+rVV10": {"on_each_member's_sign": {"agree": 4, "disagree": 0}, "on_each_pair's_order": {"agree": 6, "disagree": 0}, "mean_difference": 0.14, "mean_absolute_difference_as_percent_of_the_mean_size": 8.8, "mean_absolute_difference_in_changes_between_members_as_percent_of_their_mean_size": 2.9}, "PBEsol against r²SCAN+rVV10": {"on_each_member's_sign": {"agree": 4, "disagree": 0}, "on_each_pair's_order": {"agree": 6, "disagree": 0}, "mean_difference": 0.215, "mean_absolute_difference_as_percent_of_the_mean_size": 13.5, "mean_absolute_difference_in_changes_between_members_as_percent_of_their_mean_size": 19.0}, "LDA against r²SCAN+rVV10": {"on_each_member's_sign": {"agree": 4, "disagree": 0}, "on_each_pair's_order": {"agree": 6, "disagree": 0}, "mean_difference": -0.183, "mean_absolute_difference_as_percent_of_the_mean_size": 11.5, "mean_absolute_difference_in_changes_between_members_as_percent_of_their_mean_size": 9.4}, "one-shot HSE06 against r²SCAN+rVV10": {"on_each_member's_sign": {"agree": 4, "disagree": 0}, "on_each_pair's_order": {"agree": 6, "disagree": 0}, "mean_difference": 0.303, "mean_absolute_difference_as_percent_of_the_mean_size": 19.0, "mean_absolute_difference_in_changes_between_members_as_percent_of_their_mean_size": 8.4}, "HSE06 against r²SCAN+rVV10": {"on_each_member's_sign": {"agree": 4, "disagree": 0}, "on_each_pair's_order": {"agree": 6, "disagree": 0}, "mean_difference": 0.299, "mean_absolute_difference_as_percent_of_the_mean_size": 18.8, "mean_absolute_difference_in_changes_between_members_as_percent_of_their_mean_size": 8.6}}}, {"quantity": "the mean surface stress, in N/m", "methods_and_checks": ["Single points, in VASP unless another code is named, on r²SCAN+rVV10 structures that the learned potential PET-MAD searched, at 0 K with static nuclei. One-shot HSE06 is HSE06's energy and levels on r²SCAN+rVV10's orbitals, without self-consistency. It hasn't been checked against measurements. A search with twice the effort, from another seed, found a lower form, by over 0.02 J/m², in 3 of 34 films with an ending or moved ions that keep their phase. The largest gain was 0.09 J/m², or 8% of their mean surface energy. The records give the forms so found, but a film with no such start may have missed as much."], "members": [{"member": "n = 1", "r²SCAN+rVV10": 0.47}, {"member": "n = 2", "note": "It lies on another cut of the crystal than the one that breaks the fewest bonds, on which it ended higher or left its phase. Like films may lie on either cut, and a difference between them can be mainly due to that. The bare film that its change counts from lies on another cut of the crystal, so that change includes rearranging the film from one cut to the other.", "r²SCAN+rVV10": -1.52}, {"member": "n = 3", "note": "It lies on another cut of the crystal than the one that breaks the fewest bonds, on which it ended higher or left its phase. Like films may lie on either cut, and a difference between them can be mainly due to that. The bare film that its change counts from lies on another cut of the crystal, so that change includes rearranging the film from one cut to the other. Some of its molecules are on no cation, and its levels depend on how those are turned, so they aren't compared.", "r²SCAN+rVV10": -1.0}, {"member": "n = 4", "note": "It lies on another cut of the crystal than the one that breaks the fewest bonds, on which it ended higher or left its phase. Like films may lie on either cut, and a difference between them can be mainly due to that. The bare film that its change counts from lies on another cut of the crystal, so that change includes rearranging the film from one cut to the other. Some of its molecules are on no cation, and its levels depend on how those are turned, so they aren't compared.", "r²SCAN+rVV10": -1.01}]}]}